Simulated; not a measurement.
{"formula": "Y2CuGaGe2", "space_group": "Pmm2", "property": "relaxed structure and formation energy", "method": {"name": "r²SCAN", "program": "dft", "known_error": "On alloys and other crystals with few anions or none in our tests, it missed measured formation enthalpies by 0.05 eV per atom and volumes by 1.5% on average. Its competing phases and elements may have used any of our builds. Put on one zero, their energies agreed within 0.13 meV per atom in nine of ten, but about one magnetic run in fifty ended in another state."}, "notes": ["A learned potential took the relaxation's first steps, and DFT finished it. No distortion of lower symmetry was looked for, except any that an order of spins or orbitals brings, so the crystal may be unstable against one.", "The hull is built from a list of measured and predicted phases of these elements, in the same method. Most of those were relaxed by a learned potential and then loosely by DFT, which in a few left the potential's cell as it was.", "In our tests the cohesive energies of 22 transition metals missed by 0.4 eV per atom on average, and a compound carries its elements' errors in proportion.", "The states at the Fermi level are averaged over about 0.1 eV.", "A label such as Y1 counts that element's sites, in the structure's order.", "The formation energy is relative to hcp Y (ferromagnetic in r²SCAN, unlike the real metal; the moments lower that metal by about 40 meV per Y atom), fcc Cu, α-Ga and diamond Ge.", "Our list of phases has no other structure of this formula, so none was compared."], "values": {"formation_energy_eV_per_atom": -0.775, "energy_above_hull_meV_per_atom": 0, "cohesive_energy_eV_per_atom": 4.56, "band_gap_eV": 0.0, "states_at_fermi_level_per_eV_per_atom": 0.38, "unenhanced_sommerfeld_coefficient_mJ_per_K2_per_mol_of_atoms": 0.9, "density_g_per_cm3": 6.33, "volume_Å3_per_atom": 19.96, "magnetic_order": "none", "dimensions_of_bonding": 3, "is_polar": true, "nearest_neighbours_Å": {"Cu–Ge": 2.32, "Ga–Ge": 2.42, "Y–Ge": 3.05, "Y–Cu": 3.08}, "neighbours": {"Y1": "2 Cu at 3.08 Å, 4 Ga at 3.13 Å and 6 Ge (4 at 3.16 and 2 at 3.21 Å)", "Y2": "6 Ge (2 at 3.05 and 4 at 3.11 Å), 4 Cu at 3.15 Å and 2 Ga at 3.16 Å", "Cu": "3 Ge (2 at 2.32 and 1 at 2.33 Å) and 6 Y (2 at 3.08 and 4 at 3.15 Å)", "Ga": "3 Ge (1 at 2.42 and 2 at 2.44 Å) and 6 Y (4 at 3.13 and 2 at 3.16 Å)", "Ge1": "1 Cu at 2.33 Å, 2 Ga at 2.44 Å and 6 Y (4 at 3.11 and 2 at 3.21 Å)", "Ge2": "2 Cu at 2.32 Å, 1 Ga at 2.42 Å and 6 Y (2 at 3.05 and 4 at 3.16 Å)"}, "shortest_distances_of_other_pairs_Å": {"Ge–Ge": 3.97}, "lowest_mixture_of_other_formulas": [{"formula": "Y3Cu2Ge4", "space_group": "C2/m", "share_of_atoms": 0.75, "formation_energy_eV_per_atom": -0.77, "structure_is_from": "Alexandria"}, {"formula": "YGa2", "space_group": "P6/mmm", "share_of_atoms": 0.25, "formation_energy_eV_per_atom": -0.773, "structure_is_from": "the Materials Project"}], "energy_above_that_mixture_meV_per_atom": -4}, "structure": {"cell": {"a": 4.08, "b": 4.13, "c": 7.106}, "sites": [["Y", "1a", 0, 0, 0], ["Y", "1b", 0, 0.5, 0.4953], ["Cu", "1c", 0.5, 0, 0.3249], ["Ga", "1d", 0.5, 0.5, 0.8347], ["Ge", "1c", 0.5, 0, 0.6521], ["Ge", "1d", 0.5, 0.5, 0.1757]], "relaxed_in": "r²SCAN", "before_relaxation": {"source": "a calculated one, made by putting other elements into a structure from the Materials Project or the Crystallography Open Database and relaxing it with the learned potential PET-OMat", "space_group": "Pmm2", "cell": {"a": 4.067, "b": 4.154, "c": 7.168}, "sites": [["Y", "1a", 0, 0, 0], ["Y", "1b", 0, 0.5, 0.4964], ["Cu", "1c", 0.5, 0, 0.327], ["Ga", "1d", 0.5, 0.5, 0.8354], ["Ge", "1c", 0.5, 0, 0.6531], ["Ge", "1d", 0.5, 0.5, 0.1761]]}}, "notes_on_the_results": {"notes": ["No lower state came from starting with parallel or opposed spins."]}, "run_times": {"relaxation_and_ground_state": ["The learned potential PET-MAD, first guess at the structure, which DFT may not use (6 atoms): 14 s on 4 vCPUs (AMD EPYC).", "r²SCAN single point, 12 runs: from 8 s (6 atoms, 280 k-points, light settings) to 40 s (12 atoms, 144 k-points, spin-polarised, light settings) on 4 vCPUs, summing to 4.4 min.", "r²SCAN single point (12 atoms, 147 k-points, spin-polarised, light settings): 26 s on 16 vCPUs (AMD EPYC).", "r²SCAN relaxation (6 atoms, 336 k-points, 5 steps): 50 s on 4 vCPUs (Intel Xeon Platinum 8259CL).", "r²SCAN single point with band energies (6 atoms, 392 k-points, bands at 308 k-points): 32 s on 4 vCPUs (AMD EPYC).", "Together these used 31 vCPU-minutes."]}}